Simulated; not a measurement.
{"formula": "CuSc5Se8", "space_group": "F-43m", "property": "core-level binding energy in X-ray photoemission", "of": {"line": "Cu 2p3/2"}, "method": {"name": "HSE06 without the valence electrons' spin–orbit coupling, with a core electron taken out of one atom in a supercell of 56 atoms, and the valence electrons relaxed (ΔSCF)", "program": "dft", "known_error": "In our tests without moments, this calculation in HSE06 put 15 measured lines of elements past Ti too low by 0.4 to 2.8 eV, so only differences between one element's crystals should be set against measurements."}, "notes": ["The hole leaves the supercell charged. The DFT code adds 0.23 eV for its periodic images, with the electrons' permittivity of 8.1 that it gives in r²SCAN.", "Counted from the valence band's top, an energy tells as much of that top as of the atom's charge, and a spectrum that is counted from the Fermi level would lie higher.", "The energies are the calculation's own, with no measured line to set their scale. In the supercell, the DFT code's search for a lower state of the electrons was off. Satellites, vibrations and surfaces are left out.", "The remaining notes are on the crystal's structure and ground state.", "r²SCAN puts Cu's and Ag's filled d levels too high, so such a compound's gap is typically 0.6 to 1.1 eV too narrow, and can close."], "structure": {"cell": {"a": 11.087}, "sites": [["Cu", "4a", 0, 0, 0], ["Sc", "4c", 0.25, 0.25, 0.25], ["Sc", "16e", 0.6307, 0.6307, 0.6307], ["Se", "16e", 0.3832, 0.3832, 0.3832], ["Se", "16e", 0.8719, 0.8719, 0.8719]], "relaxed_in": "r²SCAN", "starting_structure": "a calculated one from the Alexandria database"}, "values": {"binding_energy_from_the_valence_band_top_eV": 928.94, "counted_from": "the valence band's top"}, "ground_state": {"method": "r²SCAN", "program": "dft", "energy_above_hull_meV_per_atom": 49, "magnetic_order": "none"}, "notes_on_the_results": {"notes": ["The same calculation in plain r²SCAN gives 934.73 eV. Part of that difference is the core's own, and alike in all of the element's crystals."]}, "run_times": {"this_property": ["HSE06 single point (14 atoms, 32 k-points): 89 s on 16 vCPUs (Intel Xeon).", "r²SCAN DFPT permittivity and Born charges with their ground state (14 atoms, 5×5×5 k-mesh, further k-points of its own for the field's response): 21 s on 16 vCPUs (Intel Xeon).", "pydefect, image-charge correction: 2 s on 4 vCPUs (AMD EPYC).", "HSE06 ΔSCF core-level binding energy from a ground state and a spin-polarised core-hole run (56 atoms, 2×2×2 k-mesh): 36 min on 32 vCPUs (Intel Xeon).", "r²SCAN single point (14 atoms, 32 k-points): 12 s on 4 vCPUs (Intel Xeon).", "r²SCAN ΔSCF core-level binding energy from a ground state and a spin-polarised core-hole run (56 atoms, 2×2×2 k-mesh): 2.4 min on 16 vCPUs (Intel Xeon).", "Together these used 20 vCPU-hours."]}}